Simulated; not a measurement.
{"film": "amorphous In–Zn oxide (In:Zn = 1:5)", "defect": "one H in an oxygen vacancy", "series": "Single H atoms in oxygen vacancies in amorphous In–Zn oxide (In:Zn = 1:5), from site to site", "method": "Plane-wave PAW DFT in our DFT code, at the one k-point (¼, ¼, ¼) and at the film's own fixed lattice. r²SCAN found the structures, with the middle of a smooth cutoff at 330 eV in the searches and then at 540 eV. HSE06, DD-PBE0 and HISS are single points at those structures, at 510 eV. DD-PBE0 has 1/ε∞ = 0.253 of exact exchange, by the film's calculated ε∞, and HISS is a double range-separated hybrid. An even number of electrons was relaxed without spin, and then tested for a lower magnetic state in r²SCAN, but in the hybrids only at saddles with a narrow gap. \"HSE06, relaxed\" is no single point, but has each structure converged again in HSE06. At each charge DFT relaxed starting structures about the site, and for a full shell that stayed there a learned potential proposed more. The lowest form at the site was taken, which needn't be the lowest in the cell. Where hops were searched, it then settled, step by step, into any lower minimum that it reaches with its electrons kept, either over less than 0.2 eV or, if that minimum is no hop away, by a way no higher than its lowest hop. Values are for the settled form unless they say otherwise. Only forms with the H on metal were searched, and a hydroxyl beside trapped electrons may lie lower. Further electrons count as the defect's if a metal within 4.2 Å of the H has a good share of them, so their trap may be a new bond beside it. Some starts at −1 moved metals or an O by 1 to 3 Å to make room for one, and how fast such a form arises is unknown. The learned potential followed up only the first round of those starts, and only where that gave a new or lower form. A formation energy has the Fermi level at the conduction edge, counts O from ½O₂ and H from ½H₂ at rest, and has Kumagai and Oba's correction for a charge's images. A level (q/q′) is the Fermi level at which those charges tie. Levels are counted from the same method's conduction edge in the perfect cell, with its atoms at rest, so a negative one is in the gap and a positive one in the band. That edge is at Γ, from a 2×2×2 mesh. Electrons that spread over more than a quarter of the atoms are the band's, and give no value. Atoms' shares and charges, lengths and harmonic wavenumbers are r²SCAN's. A free energy adds the ideal gas and three modes for each atom that comes or goes, and no other change in the film's vibrations or edges. To see whether the glass itself had relaxed, each full shell's form was undone, with any missing O put back in the best of up to 25 holes. A form one hop away wasn't, and may include such a gain. It's the end of one of the lowest few hops, and others may end lower. In, Ga and Zn count as bonded to O within 2.65, 2.35 and 2.5 Å, and to H within 2.45, 2.2 and 2.25. A bond to O is broken or made if it passes that by 0.15 Å on both sides. Coordinates are in Å from the O, the vacant site, the H or the middle of two H.", "film's_making": "The film is modelled by 6 cubic, periodic and stoichiometric cells of 150 atoms, with no surface and no hydrogen of their own. A learned potential cooled each from a melt, at 30 K/ps from 1,900 to 700 K, at no pressure. Most compositions were cooled more slowly, but those like this one then tend to crystallise. 2 more of this film's cells were dropped for beginning to crystallise. r²SCAN relaxed the cells to zero pressure, though a cube keeps a shear stress of about 1 GPa, and aged them: it put a vacancy (neutral, and +2) or a proton at each O, or a hydride beside each metal atom, relaxed, undid that and relaxed again, and kept any form that was over 0.04 eV lower with no O–O or metal–metal bond. A wider search can still find lower ones. A sputtered or ALD film isn't made so, and its structure may differ.", "known_errors": "At 34 sites r²SCAN's search was repeated with twice the effort and another seed. Of their 60 forms, 49 kept their energy within 0.05 eV. Seven came out lower, by up to 0.4 eV (about 30% of r²SCAN's gap), and four higher, by up to 0.75. Forms in five compositions were relaxed again in cells eight times as large, in r²SCAN at the lower cutoff and with no new search. Some bare vacancies then gave their electrons to the band, and fell by 0.4 to 1.5 eV (30% of r²SCAN's gap or more), so the small cell can hold forms that a film wouldn't. They were all three neutral ones whose filled level lay within 0.3 eV of the conduction edge, three of 13 from there to 0.7, and seven of nine at +1 within 0.6, but none of 13 deeper forms. With electrons kept at the defect, 39 levels moved by 0.05 eV (root mean square; 4% of that gap), and 81 formation energies by 0.06, but 20 others, in which more than five atoms move over 0.5 Å, by 0.18 (15%). At the same structures, 16 r²SCAN levels differed in VASP by 0.04 eV, and 40 formation energies by 0.07 (root mean squares; 3 and 5% of the gap). From each method's conduction edge, 29 levels lay on average 0.57 eV higher in r²SCAN than in the RPA with G₀W₀'s edge, and 0.40 higher in HSE06 (19 and 14% of G₀W₀'s gap). DD-PBE0's and HISS's differed from the RPA's by 2 and 5% of it (root mean squares), though their gaps are 17% wider. Those tests were made before starts that rearrange the film were added at −1. With about twice the starts, that form's energy then stayed within 0.05 eV at 11 of 16 sites, fell at two, by up to 0.7 eV (about half of r²SCAN's gap), and rose at three, by up to 0.5. In cells eight times as large, 20 forms with two electrons trapped beside one H were relaxed again too. Five of the nine whose filled level lay over r²SCAN's conduction edge or within 0.3 eV of it gave them to the band, but none of 11 deeper ones. With their electrons kept, their levels moved by 0.05 eV (root mean square; 3% of r²SCAN's gap). ", "lab_check": "We found no measured thermodynamic level or formation energy of this defect in an amorphous film, so those and their trends with composition are unchecked. In crystalline ZnO, r²SCAN makes H on an O site a shallow donor, as is observed. Five of hydrogen's harmonic wavenumbers in crystalline ZnO and In₂O₃ were 5.3% from measured ones in r²SCAN (root mean square, with the stretches' anharmonicity taken out), which just misses our bar of 5%. This defect's two were 8% low and 5% high. HSE06's gap of amorphous InGaZnO₄ is 21% under measured ones, and DD-PBE0's and HISS's are 8 to 9% over.", "cell": {"atoms": "In12 Zn60 O78", "side_Å": 12.24, "film's_density_g/cm³": 5.92}, "site": "cell 2, site 79 (InZn4), an O that was chosen at random, apart from its cell's others", "that_O_in_the_perfect_film": {"its_metals_(and_how_many_O_each_has)": "Zn at 1.97 Å (3 O), Zn at 2.10 Å (4 O), Zn at 2.11 Å (4 O), Zn at 2.12 Å (4 O), In at 2.29 Å (5 O)", "Bader_charge_e": -1.31, "electron's_potential_energy_over_the_mean_at_O_eV": -0.46, "atoms_within_3.5_Å_xyz": "O 0.00 0.00 0.00; Zn -1.46 0.67 -1.13; Zn 0.35 -1.66 -1.23; Zn 1.83 0.76 -0.73; Zn -0.79 -1.47 1.31; In 0.72 1.05 1.90; O 1.63 2.33 0.40; O 0.41 -0.85 2.76; O -0.69 -2.88 0.02; O 1.90 -0.05 -2.39; O -2.39 -0.58 1.88; O -2.79 -0.67 -1.38; O -1.04 2.48 -1.74; Zn -2.68 1.31 1.49; O -1.03 2.14 2.35; O 3.36 0.13 0.33; O -0.58 -1.67 -2.92; O 2.05 -2.57 -1.03"}, "cell's_gap_eV": {"r²SCAN": 0.86, "HSE06": 1.95, "DD-PBE0": 2.67, "HISS": 2.81, "HSE06, relaxed": 1.99}, "calculated_static_permittivity_in_the_correction": 12.1, "charges": [{"charge": "+1", "starting_structures": "28", "hydrogen_is": "H on metal", "hydrogen": [{"nearest_O_Å": 2.54, "its_metals": "Zn at 1.70 Å (3 O), In at 1.98 Å (4 O)", "Bader_charge_e": -0.46}], "from_the_chosen_site_Å": 1.03, "film's_change": {"furthest_move": "O by 1.47 Å", "move_over_0.5_Å": "2 O and 2 Zn", "bonds_broken": "2 Zn–O", "bonds_made": "4 Zn–O"}, "atoms_within_3.5_Å_xyz": "H 0.00 0.00 0.00; Zn -0.52 0.09 -1.61; In 1.37 0.47 1.35; Zn -1.93 0.66 0.96; O -0.36 1.57 1.96; O -1.75 -1.22 1.40; O 1.32 -0.37 -2.22; Zn -0.26 -2.39 1.16; O 1.11 -1.44 2.25; O 2.29 1.77 -0.09; O -1.98 -1.19 -1.92; O -0.42 1.99 -2.24; Zn 1.04 -2.30 -1.85; Zn 2.85 0.53 -1.55; O -2.93 1.36 -0.73; Zn 1.13 2.81 -1.37; O 0.08 -3.30 -0.46", "H's_wavenumbers_cm⁻¹": [1481, 796, 534], "formation_energy_eV": {"r²SCAN": 2.78, "HSE06": 2.74, "DD-PBE0": 3.07, "HISS": 3.26, "HSE06, relaxed": 2.76}, "of_which_the_images'_correction_in_r²SCAN_eV": 0.07, "to_add_for_a_free_energy_eV": {"for its O, against 0.2 bar of O₂": {"100 °C": -0.38}, "for its H, against 0.05 bar of H₂": {"100 °C": 0.29}, "note": "Those two gases can't be in equilibrium together. In H₂, water sets a far lower potential for O, which wasn't calculated."}}, {"charge": "0", "starting_structures": "11, of which 10 gave electrons to the conduction band", "hydrogen_is": "H on metal", "hydrogen": [{"nearest_O_Å": 2.719, "its_metals": "Zn at 1.69 Å (3 O), Zn at 1.75 Å (3 O)", "Bader_charge_e": -0.45}], "trapped_electrons": {"of_the_highest_filled_level": "Zn with 3 O has 12% (and gains 0.28 e), In with 4 O has 11% (and gains 0.27 e), Zn with 3 O has 10% (and gains 0.22 e)", "closest_of_those_metals": "Zn–Zn at 2.70 Å, against 3.55 in the perfect film"}, "from_the_chosen_site_Å": 0.28, "film's_change": {"furthest_move": "O by 1.53 Å", "move_over_0.5_Å": "3 O and 5 Zn", "bonds_broken": "2 In–O and 5 Zn–O", "bonds_made": "1 In–O and 7 Zn–O"}, "trapped_electrons'_Kohn–Sham_level_eV": {"r²SCAN": 0.15, "HSE06": -0.41, "DD-PBE0": -1.08, "HISS": -0.91, "HSE06, relaxed": -0.42}, "formation_energy_eV": {"r²SCAN": 6.01, "HSE06": 6.04, "DD-PBE0": 6.07, "HISS": 6.6, "HSE06, relaxed": 6.03}}, {"charge": "−1", "starting_structures": "106, of which 75 gave electrons to the conduction band, 4 trapped their charge elsewhere in the film and 7 went to another place or bonding", "hydrogen_is": "H on metal", "hydrogen": [{"nearest_O_Å": 2.731, "its_metals": "Zn at 1.65 Å (2 O), Zn at 1.67 Å (3 O)", "Bader_charge_e": -0.44}], "trapped_electrons": {"of_the_highest_filled_level": "In with 3 O has 21% (and gains 0.75 e), Zn with 3 O has 11% (and gains 0.29 e)", "closest_of_those_metals": "In–Zn at 2.54 Å, against 2.87 in the perfect film"}, "from_the_chosen_site_Å": 0.56, "film's_change": {"furthest_move": "O by 1.18 Å", "move_over_0.5_Å": "2 O and 1 Zn", "bonds_broken": "1 In–O and 1 Zn–O", "bonds_made": "1 In–O and 2 Zn–O"}, "atoms_within_3.5_Å_xyz": "H 0.00 0.00 0.00; Zn -1.11 0.77 -0.94; Zn 0.53 -1.41 -0.72; Zn 2.10 1.31 0.06; O -0.41 -2.65 0.53; O 1.77 1.13 -1.76; Zn -0.67 -1.65 2.14; O -2.57 -0.47 -1.07; In 1.01 1.20 2.36; O -0.13 -1.46 -2.52; O -2.15 -0.42 2.03; O -0.82 2.65 -1.33; Zn 0.87 0.05 -3.09; O 2.28 -2.24 -0.70; Zn -2.30 -2.34 -0.15; Zn -2.37 1.49 1.88; O 0.65 -0.71 3.26", "H's_wavenumbers_cm⁻¹": [1477, 1164, 625], "trapped_electrons'_Kohn–Sham_level_eV": {"r²SCAN": 0.25, "HSE06": -0.29, "DD-PBE0": -0.95, "HISS": -0.72, "HSE06, relaxed": -0.37}, "formation_energy_eV": {"r²SCAN": 5.18, "HSE06": 4.83, "DD-PBE0": 4.53, "HISS": 4.77, "HSE06, relaxed": 4.79}, "of_which_the_images'_correction_in_r²SCAN_eV": 0.11, "to_add_for_a_free_energy_eV": {"for its O, against 0.2 bar of O₂": {"100 °C": -0.38}, "for its H, against 0.05 bar of H₂": {"100 °C": 0.32}, "note": "Those two gases can't be in equilibrium together. In H₂, water sets a far lower potential for O, which wasn't calculated."}}], "level_(+1/−1)_from_the_conduction_edge_eV": {"r²SCAN": 1.2, "HSE06": 1.04, "DD-PBE0": 0.73, "HISS": 0.75, "HSE06, relaxed": 1.01}, "stable_charge_at_the_conduction_edge,_before_any_hop": {"r²SCAN": "+1", "HSE06": "+1", "DD-PBE0": "+1", "HISS": "+1", "HSE06, relaxed": "+1"}, "those_methods_agree_on_it": true, "formation_energy_of_this_site's_vacancy_with_no_H,_before_any_settling_elsewhere,_by_charge_eV": {"0": {"r²SCAN": 3.81, "HSE06": 3.55, "DD-PBE0": 3.59, "HISS": 3.98, "HSE06, relaxed": 3.54}}, "energy_of_filling_it_from_H₂,_for_each_H,_with_electrons_at_the_conduction_edge_eV": {"from charge 0 to +1": {"r²SCAN": -1.02, "HSE06": -0.81, "DD-PBE0": -0.52, "HISS": -0.72, "HSE06, relaxed": -0.78}}, "notes": ["At charge 0, in r²SCAN, HSE06 and relaxed HSE06, the highest filled level lies over the conduction edge or within 0.6 eV of it, so in a larger cell the band may take its electrons.", "At charge 0, the program warns of unconfirmed_state in HSE06 and DD-PBE0.", "At charge 0, the form given is a separate and much higher structure, and not the lowest charge's form with one electron fewer, so no level is taken from it.", "At charge −1, in r²SCAN and HSE06, the highest filled level lies over the conduction edge or within 0.3 eV of it, so in a larger cell the band may take its electrons.", "At charge −1, a start in which the vacancy or its H went to another place or bonding lay 0.9 eV lower in the search."], "note_on_the_runs": "A run of rough relaxations has up to four, with the time of all and the steps of the longest.", "run_times": ["rough r²SCAN relaxations of a search, in our DFT code, 59 runs (150 atoms): 61 to 1,649 s each on 4 vCPUs (AMD EPYC, AMD EPYC 9755, Intel Xeon).", "relaxations with a learned potential, and not DFT (150 atoms): 6 s on one shared H100.", "r²SCAN relaxation and single point, in our DFT code, 6 runs (150 atoms): 130 to 603 s each on 8 vCPUs (AMD EPYC, AMD EPYC 9755, Intel Xeon).", "single points in HSE06, DD-PBE0, HISS, with the search for lower states, in our DFT code, 5 runs (150 atoms): 40 to 143 s each on one H100.", "HSE06 relaxation and single point, in our DFT code, 5 runs (150 atoms): 23 to 62 s each on one H100.", "r²SCAN force constants by finite differences, in our DFT code, 3 runs (150 atoms): 180 to 206 s each on 8 vCPUs (AMD EPYC 9755, Intel Xeon).", "the molecule O₂ in each method, in our DFT code (2 atoms): 44 s on one H200.", "the molecule H₂ in each method, in our DFT code (2 atoms): 64 s on one H200.", "single points in r²SCAN, HSE06, DD-PBE0, HISS, with the search for lower states, in our DFT code (150 atoms): 101 s on one H100.", "single points in HSE06, with the search for lower states, in our DFT code (150 atoms): 36 s on one H100."]}